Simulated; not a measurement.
{"material": "amorphous SiO₂/largely crystalline HfO₂ with an oxide layer of 50% Al and 50% Po", "family": "dipole layers between amorphous silica and largely crystalline hafnia", "design": {"dopant": "Al", "codopant": "Po", "share": 50}, "added_cations_1e14_per_cm2": {"Al": 3.63, "Po": 3.63}, "method": "Learned potentials made this structure. NEP89 quenched the two films, and PET-MAD relaxed them, and then, with every mass set to 25 u, melted the middle of the stack at 5000 K, held it at 3200 K for 4.5 ps, cooled it to 1400 K in 9 ps and then to 100 K, and relaxed it. r²SCAN at 500 eV (PAW, Γ point, dipole correction) then relaxed it for up to 12 steps, towards 0.12 eV/Å. Atoms tagged 0 stayed where the potentials put them, and those tagged 2 moved as one body. The undoped stacks' and crystalline oxides' values were calculated beforehand in the DFT code, with the same PAW files. A threshold shift is the vacuum step of a blank, which is the same stack with a layer of HfO₂, less this stack's.", "check_against_measurements": "This method missed its check: for six elements, differences between mean shifts were 0.32 V off, where 0.25 was allowed and predicting no change gives 0.44. That supports a large change's direction, and not its size. The other quantities are unchecked. Measured with Al alone, in other stacks: +40 mV for each 10¹⁴/cm² (Suarez-Segovia et al., IEEE Electron Device Letters), and +0.12 V for 0.56 nm of its oxide (Zheng et al., IEEE Transactions on Electron Devices, 2022). No measured shift was compared for Po.", "limits": "There is no silicon channel, gate metal or fixed charge, and the layer was put at the interface by hand. The potentials have no explicit long-range electrostatics. PET-MAD's energies favour large dipoles more than r²SCAN's do, so it probably exaggerates differences between layers. The slab's free faces can set its gap. The melt's height is fixed by an assumed volume for each oxide, which the added thickness mostly repeats.", "note": "This is one small glass. Its step scatters from glass to glass by 0.6 to 1.2 V, depending on the layer, so only the mean of many is a prediction. A state's shares are as the DFT code divides it among the atoms, and another division would give other shares.", "zero_of_the_shifts": "The blank only adds HfO₂ to HfO₂, which should shift nothing, yet its vacuum step lies 0.26 ± 0.05 V from that of the stack with no layer, for an unknown cause. So the zero of these shifts is unsure by about that much, and those from the blank were mostly more negative than the measured ones.", "threshold_shift_of_all_cells_V": {"mean": -0.625, "standard_error": 0.078, "cells": 123, "mean_from_the_stack_with_no_layer": -0.358}, "r2SCAN": {"vacuum_step_hafnia_less_silica_eV": -1.419, "slab_gap_eV": 3.863, "highest_filled_state_shares": {"Si": 0.0, "O": 0.86, "Hf": 0.04, "Al": 0.01, "Po": 0.1}, "lowest_empty_state_shares": {"Si": 0.01, "O": 0.45, "Hf": 0.06, "Al": 0.0, "Po": 0.47}, "threshold_shift_V": 0.458, "largest_force_left_eV_per_angstrom": 0.038, "dopants": {"Al": {"effective_coordination_number": 4.11, "oxygen_bond_angstrom": 1.777, "share_of_its_oxygens_on_Si": 0.2, "share_of_its_oxygens_on_Hf": 0.67}, "Po": {"effective_coordination_number": 3.56, "oxygen_bond_angstrom": 2.055, "share_of_its_oxygens_on_Si": 0.36, "share_of_its_oxygens_on_Hf": 0.43}}, "Si_O_Si_bridges": 44, "oxygens_on_one_Si": 8, "O_O_bonds": 0}, "structure_from_the_learned_potentials": {"cell_angstrom": [10.5, 10.5, 29.0], "elements": "Si O Si O O Si Si O Si O O O O Si O Si O O O O Si O Si O O Si Si Si O O O O Si O O Si O O O Si O O O Si O Si O O O O O O O Si Si O O O O O O O Si Si Si O Si O O Si O O Hf Hf Hf Hf Hf O O O Hf Hf O Hf Hf O O O O O O Hf O O O O O O Hf Hf O Hf O O O O O O Hf O O O Hf O Hf O Hf Hf O O O O O Hf O Hf O O O O O Hf Hf O Hf Hf O O O O O O O O O O O Al Po Al Po O O O Po Po O O O Al O Al O O O O", "tags": "1111001010010000000001011110000101010010101000101011001100011111111100112221222221112211211212121111121211121212221211212212121212211221211121221111111111111111111111", "positions_angstrom": [[7.116, 4.764, 9.05], [4.286, 3.483, 11.803], [1.529, 0.573, 11.383], [0.54, 1.069, 10.112], [0.617, 8.298, 5.713], [5.634, 7.336, 8.394], [5.393, 4.568, 11.346], [6.863, 6.361, 8.843], [7.286, 1.052, 11.753], [8.092, 10.269, 7.79], [0.619, 5.64, 5.849], [4.82, 7.934, 9.658], [3.835, 1.949, 5.223], [0.667, 4.243, 6.679], [4.625, 6.351, 7.568], [8.202, 0.136, 6.195], [4.425, 3.103, 7.464], [7.179, 9.641, 5.383], [0.771, 4.534, 8.278], [8.822, 2.155, 8.424], [4.677, 1.736, 8.303], [5.765, 4.209, 9.788], [8.435, 2.931, 7.057], [1.824, 9.683, 10.498], [4.824, 6.043, 11.454], [1.789, 6.803, 11.721], [4.246, 1.94, 11.276], [1.352, 7.004, 6.309], [7.817, 1.752, 6.072], [5.42, 7.312, 5.222], [9.778, 3.491, 6.357], [9.854, 9.099, 9.865], [3.579, 0.453, 5.866], [0.665, 10.409, 15.316], [2.006, 3.444, 6.246], [4.588, 7.608, 11.229], [9.753, 10.49, 5.715], [1.272, 7.04, 7.943], [5.615, 8.623, 11.984], [5.799, 8.831, 5.788], [5.687, 1.296, 11.604], [2.869, 7.014, 5.761], [2.924, 1.236, 11.882], [7.788, 0.97, 8.838], [6.238, 1.427, 8.627], [0.658, 9.84, 6.211], [8.28, 4.377, 10.138], [2.009, 0.063, 5.656], [9.881, 6.488, 9.636], [0.725, 9.852, 7.82], [7.886, 0.482, 10.356], [7.563, 10.474, 12.922], [3.978, 0.544, 7.444], [3.627, 3.347, 6.069], [9.677, 7.72, 10.685], [0.646, 0.634, 12.758], [5.976, 8.555, 7.381], [4.214, 4.76, 5.47], [7.401, 4.099, 7.58], [1.824, 5.782, 12.987], [9.418, 4.73, 12.529], [3.92, 1.861, 9.7], [8.188, 4.002, 11.735], [0.807, 5.962, 9.056], [0.719, 1.144, 14.323], [3.078, 7.786, 11.807], [0.599, 10.041, 9.427], [9.257, 2.318, 17.747], [4.566, 9.791, 5.305], [4.319, 6.324, 5.965], [8.143, 2.408, 12.028], [1.829, 5.953, 10.318], [6.812, 4.372, 22.247], [9.399, 2.619, 23.345], [4.149, 9.621, 23.338], [2.49, 7.811, 18.49], [9.401, 9.618, 23.343], [8.252, 0.872, 23.771], [5.403, 6.12, 21.762], [2.681, 6.121, 21.958], [1.565, 4.372, 22.249], [5.277, 6.154, 19.56], [4.087, 4.099, 19.217], [0.031, 2.55, 19.565], [9.398, 6.118, 23.345], [5.443, 4.375, 23.722], [6.434, 4.404, 20.164], [1.203, 4.327, 20.127], [0.192, 7.874, 23.711], [6.87, 8.035, 16.409], [1.058, 6.223, 18.192], [1.565, 7.872, 22.241], [9.181, 4.174, 19.602], [8.251, 4.372, 23.773], [6.048, 10.29, 17.914], [0.192, 4.367, 23.719], [5.128, 9.389, 14.934], [1.515, 2.45, 18.085], [5.628, 0.526, 15.965], [2.537, 0.702, 18.358], [3.812, 6.291, 17.979], [6.814, 7.867, 22.243], [1.312, 8.003, 20.123], [2.678, 2.624, 21.961], [6.574, 0.84, 20.149], [3.602, 9.442, 18.114], [9.185, 5.948, 17.756], [0.154, 2.614, 21.763], [5.351, 2.598, 19.725], [7.933, 6.118, 21.951], [4.031, 0.997, 19.669], [5.399, 2.63, 21.762], [6.815, 0.872, 22.243], [2.678, 9.622, 21.95], [10.236, 9.573, 19.712], [5.441, 0.873, 23.71], [7.801, 0.884, 18.398], [5.13, 9.588, 19.582], [8.252, 7.865, 23.771], [4.047, 7.801, 19.935], [7.928, 2.623, 21.957], [3.002, 7.875, 23.768], [3.535, 4.014, 15.999], [4.149, 2.623, 23.348], [6.623, 5.958, 18.062], [1.563, 0.871, 22.244], [8.039, 3.932, 16.09], [3.002, 0.87, 23.769], [8.675, 9.596, 18.307], [0.151, 9.623, 21.758], [5.443, 7.872, 23.714], [8.04, 7.671, 18.002], [7.826, 4.306, 17.975], [3.001, 4.375, 23.778], [4.15, 6.122, 23.347], [10.288, 5.88, 19.712], [5.401, 9.617, 21.755], [6.551, 7.937, 19.776], [1.306, 0.809, 20.101], [6.565, 2.639, 18.167], [0.158, 6.117, 21.764], [5.981, 6.814, 13.992], [0.192, 0.867, 23.717], [7.925, 9.619, 21.961], [9.647, 8.038, 16.499], [7.605, 1.012, 16.184], [9.306, 7.682, 19.752], [0.538, 9.123, 16.405], [2.651, 4.421, 17.776], [0.161, 6.576, 16.644], [5.125, 7.474, 15.643], [9.965, 2.174, 14.681], [2.018, 2.11, 14.526], [3.739, 1.28, 16.782], [0.574, 4.32, 13.743], [7.276, 8.398, 13.092], [5.054, 1.866, 14.684], [6.748, 4.556, 12.235], [1.674, 7.768, 16.43], [3.544, 2.371, 15.352], [0.37, 7.598, 11.797], [8.753, 2.356, 15.964], [8.219, 7.65, 11.39], [0.982, 9.733, 18.049], [0.268, 5.303, 15.434], [9.28, 0.931, 19.901]]}, "structure_after_r2SCAN": {"cell_angstrom": [10.5, 10.5, 29.0], "elements": "Si O Si O O Si Si O Si O O O O Si O Si O O O O Si O Si O O Si Si Si O O O O Si O O Si O O O Si O O O Si O Si O O O O O O O Si Si O O O O O O O Si Si Si O Si O O Si O O Hf Hf Hf Hf Hf O O O Hf Hf O Hf Hf O O O O O O Hf O O O O O O Hf Hf O Hf O O O O O O Hf O O O Hf O Hf O Hf Hf O O O O O Hf O Hf O O O O O Hf Hf O Hf Hf O O O O O O O O O O O Al Po Al Po O O O Po Po O O O Al O Al O O O O", "tags": "1111001010010000000001011110000101010010101000101011001100011111111100112221222221112211211212121111121211121212221211212212121212211221211121221111111111111111111111", "positions_angstrom": [[7.112, 4.759, 9.051], [4.272, 3.428, 11.8], [1.658, 0.394, 11.335], [0.646, 0.98, 10.133], [0.617, 8.298, 5.713], [5.634, 7.336, 8.394], [5.386, 4.509, 11.325], [6.863, 6.361, 8.843], [7.32, 0.995, 11.744], [8.092, 10.269, 7.79], [0.619, 5.64, 5.849], [4.784, 7.919, 9.64], [3.835, 1.949, 5.223], [0.667, 4.243, 6.679], [4.625, 6.351, 7.568], [8.202, 0.136, 6.195], [4.425, 3.103, 7.464], [7.179, 9.641, 5.383], [0.771, 4.534, 8.278], [8.822, 2.155, 8.424], [4.677, 1.736, 8.303], [5.774, 4.158, 9.772], [8.435, 2.931, 7.057], [1.918, 9.548, 10.392], [4.823, 5.985, 11.372], [1.797, 6.719, 11.739], [4.285, 1.888, 11.262], [1.352, 7.004, 6.309], [7.817, 1.752, 6.072], [5.42, 7.312, 5.222], [9.778, 3.491, 6.357], [9.886, 9.058, 9.899], [3.579, 0.453, 5.866], [0.816, 10.106, 15.232], [2.006, 3.444, 6.246], [4.575, 7.556, 11.207], [9.753, 10.49, 5.715], [1.272, 7.04, 7.943], [5.626, 8.57, 11.924], [5.799, 8.831, 5.788], [5.736, 1.278, 11.553], [2.869, 7.014, 5.761], [3.017, 1.088, 11.865], [7.788, 0.97, 8.838], [6.238, 1.427, 8.627], [0.658, 9.84, 6.211], [8.276, 4.366, 10.139], [2.009, 0.063, 5.656], [9.898, 6.458, 9.656], [0.725, 9.852, 7.82], [7.912, 0.441, 10.337], [7.563, 10.401, 12.9], [3.978, 0.544, 7.444], [3.627, 3.347, 6.069], [9.693, 7.678, 10.721], [0.776, 0.304, 12.695], [5.976, 8.555, 7.381], [4.214, 4.76, 5.47], [7.401, 4.099, 7.58], [1.791, 5.63, 12.95], [9.425, 4.624, 12.546], [3.915, 1.856, 9.697], [8.184, 3.944, 11.725], [0.82, 5.958, 9.055], [0.835, 0.848, 14.237], [3.09, 7.698, 11.863], [0.633, 9.968, 9.418], [9.33, 1.921, 17.54], [4.566, 9.791, 5.305], [4.319, 6.324, 5.965], [8.187, 2.348, 12.014], [1.851, 5.925, 10.306], [6.879, 3.928, 21.992], [9.466, 2.175, 23.09], [4.216, 9.177, 23.083], [2.57, 7.398, 18.252], [9.468, 9.174, 23.088], [8.319, 0.428, 23.516], [5.47, 5.676, 21.507], [2.748, 5.677, 21.703], [1.632, 3.928, 21.994], [5.325, 5.715, 19.313], [4.146, 3.665, 18.978], [0.109, 2.118, 19.315], [9.465, 5.673, 23.09], [5.51, 3.93, 23.467], [6.515, 3.957, 19.886], [1.284, 3.897, 19.86], [0.259, 7.43, 23.456], [6.992, 7.611, 16.138], [1.151, 5.79, 17.94], [1.632, 7.428, 21.986], [9.256, 3.752, 19.379], [8.318, 3.928, 23.518], [6.144, 9.851, 17.66], [0.259, 3.923, 23.464], [5.276, 9.112, 14.757], [1.588, 2.026, 17.84], [5.743, 0.27, 15.776], [2.61, 0.278, 18.098], [3.857, 5.86, 17.755], [6.881, 7.422, 21.988], [1.383, 7.553, 19.876], [2.745, 2.18, 21.706], [6.642, 0.404, 19.893], [3.693, 9.018, 17.827], [9.255, 5.521, 17.523], [0.221, 2.17, 21.508], [5.401, 2.163, 19.472], [8.0, 5.674, 21.696], [4.094, 0.554, 19.418], [5.466, 2.186, 21.507], [6.882, 0.428, 21.988], [2.745, 9.178, 21.695], [10.315, 9.135, 19.47], [5.508, 0.429, 23.455], [7.895, 0.447, 18.175], [5.208, 9.17, 19.329], [8.319, 7.42, 23.516], [4.116, 7.394, 19.691], [7.995, 2.179, 21.702], [3.069, 7.431, 23.513], [3.664, 3.71, 15.824], [4.216, 2.179, 23.093], [6.674, 5.551, 17.823], [1.63, 0.427, 21.989], [8.07, 3.522, 15.889], [3.069, 0.426, 23.514], [8.773, 9.164, 18.059], [0.218, 9.179, 21.503], [5.51, 7.428, 23.459], [8.11, 7.244, 17.771], [7.871, 3.89, 17.774], [3.068, 3.931, 23.524], [4.217, 5.678, 23.092], [10.369, 5.448, 19.467], [5.468, 9.173, 21.5], [6.622, 7.512, 19.513], [1.386, 0.364, 19.838], [6.617, 2.181, 17.905], [0.225, 5.673, 21.509], [5.957, 6.601, 13.789], [0.259, 0.422, 23.462], [7.992, 9.175, 21.706], [9.745, 7.614, 16.235], [7.735, 0.611, 15.961], [9.379, 7.244, 19.508], [0.638, 8.696, 16.164], [2.693, 4.017, 17.556], [0.24, 6.15, 16.406], [5.179, 7.204, 15.468], [10.069, 1.857, 14.518], [2.102, 1.848, 14.422], [3.865, 0.981, 16.602], [0.642, 4.035, 13.519], [7.228, 8.335, 13.084], [5.151, 1.576, 14.471], [6.733, 4.459, 12.222], [1.772, 7.342, 16.162], [3.664, 2.087, 15.176], [0.396, 7.542, 11.826], [8.838, 1.985, 15.766], [8.25, 7.599, 11.441], [1.077, 9.263, 17.822], [0.411, 4.782, 15.309], [9.36, 0.494, 19.669]]}, "run_times": ["melt and quench of 2 cells with the learned potential PET-MAD, 64 runs (166 atoms): 2,505 to 5,119 s each on 4 vCPUs (AMD EPYC, Intel Xeon).", "r²SCAN relaxation, 127 runs (166 atoms): 404 to 3,787 s each on 16 vCPUs (AMD EPYC, Intel Xeon).", "HSE06 single point, 4 runs (166 atoms): 652 to 1,815 s each on 16 vCPUs (AMD EPYC, Intel Xeon)."]}